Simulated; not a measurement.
{"formula": "Rb2AgVBr6", "space_group": "C2/m", "property": "magnetic ordering temperature, exchange couplings and magnons", "method": {"name": "r²SCAN+U+rVV10 (U = 1 eV on V) fit to collinear orders' energies, with a classical Monte Carlo", "program": "The DFT code and UppASD 6.0.2", "known_error": "On oxides and fluorides with a U it was mostly too low, and came within a quarter of the measured ordering temperature for 7 of 9 in our first test but only 1 of 11 in a second, where it gave 0.1 to 2 times the measured one, and it was far too high for a ferromagnetic iodide."}, "notes": ["These values belong to the calculated collinear order, which may well not be the real one, and another order would have others.", "The couplings are from the energies of collinear orders, with the relaxed crystal held. 12 runs were made, in cells of up to 40 atoms. The k-meshes have 16 to 32 points.", "The Curie–Weiss temperature is much rougher than an ordering temperature, and can have the wrong sign where couplings compete.", "A coupling's neighbours are the number of such pairs that an atom of its first site has, on average.", "With the same couplings, quantum spins S would have mean-field and Curie–Weiss temperatures (S + 1)/S times as large as these classical ones.", "With a U the couplings and magnons may still be too strong. Classical spins order too low, which can hide that in the temperature.", "The remaining notes are on the crystal's structure and ground state.", "In our tests on five chlorides and bromides, the gap in r²SCAN with a U was up to 1.5 eV too narrow.", "r²SCAN+U+rVV10 can choose the wrong magnetic order, or give one to a crystal that really has none.", "With a U, an order of the d orbitals can distort a crystal far more than it really does."], "caution": "The crystal's structure or ground state is in some doubt; see the notes after the results.", "structure": {"cell": {"a": 12.519, "b": 7.359, "c": 6.788, "beta": 99.75}, "sites": [["Rb", "4i", 0.3316, 0, 0.2529], ["Ag", "2a", 0, 0, 0], ["V", "2c", 0, 0, 0.5], ["Br", "4i", 0.1681, 0, 0.783], ["Br", "8j", 0.0869, 0.246, 0.3133]], "relaxed_in": "r²SCAN+U+rVV10 (U = 1 eV on V)", "starting_structure": "a calculated one, made by putting other elements into a structure from the Materials Project or the Crystallography Open Database and relaxing it with the learned potential PET-OMat"}, "values": {"neel_temperature_K": null, "mean_field_temperature_K": null, "curie_weiss_temperature_K": -0.93, "model_keeps_the_order": null, "magnon_bandwidth_meV": null, "mean_spins_with_what_they_induce_μB": {"V": 2.0}, "chief_couplings": [{"pair": "V–V", "distance_Å": 6.79, "neighbours": 2, "spins": "opposed", "J_meV": -0.22}, {"pair": "V–V", "distance_Å": 7.26, "neighbours": 4, "spins": "parallel", "J_meV": 0.09}, {"pair": "V–V", "distance_Å": 7.36, "neighbours": 2, "spins": "parallel", "J_meV": -0.06}, {"pair": "V–V", "distance_Å": 9.19, "neighbours": 4, "spins": "opposed", "J_meV": -0.01}]}, "ground_state": {"method": "r²SCAN+U+rVV10", "program": "dft", "energy_above_hull_meV_per_atom": 12, "magnetic_order": "antiferromagnetic", "kind_of_order_is_decided_in_this_method": false}, "notes_on_the_results": {"notes": ["They are fitted to E = −Σ J e·e over pairs of unit vectors, so a positive J favours parallel spins. There are 4 couplings, out to 9.2 Å, which take in those of longer bonds. The fit misses the energies by 0.01 meV per spin, where those energies span 0.79 meV per spin.", "All of one atom's couplings add up to: V +0.71 meV. In such a sum each counts as positive where it favours this order. In the model, parallel spins lie 0.48 meV per spin above this order, with the structure held.", "Cooled in UppASD, the model ends in a spiral or canted state, under 0.01 meV per spin below this order. That gain is 1.2% of the cooled state's energy. In that state the V–V pairs at 7.26 Å that are parallel in this order have a mean cosine of +0.81, and the V–V pairs at 7.36 Å that are parallel in this order have a mean cosine of +0.31. The gain is under twice what the fit misses its own energies by, so it doesn't show which state is really lower.", "In a classical Monte Carlo (UppASD) the cooled state orders at 1.5 K, against 2.8 K in mean field. Since that state isn't the collinear order that was calculated, neither of its temperatures is given as a value.", "The remaining notes are on the crystal's structure and ground state.", "The crystal's relaxation began in space group P-3m1 with 10 atoms in the primitive cell, and didn't keep that symmetry.", "The magnetic order is undecided, since the lowest states are too close to rank with confidence."]}, "run_times": {"this_property": ["r²SCAN+U+rVV10 single point, 12 runs (spin-polarised): from 18 s to 66 s (both of those: 40 atoms, 16 k-points) on 16 vCPUs, summing to 8.6 min.", "UppASD, classical Heisenberg Monte Carlo temperature scan with the model's ground state (2 spins and 12 couplings per cell, supercells of some thousands of spins): 26 s on 16 vCPUs (AMD EPYC).", "Together these used 2.4 vCPU-hours."]}}